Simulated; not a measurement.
{"property": "migration barrier, by several methods", "host": "BN", "host_structure": "zinc-blende", "defect": "interstitial Au", "charge": -1, "unpaired_electrons": 0, "definition": "The highest point of the lowest path that was found on which the guest can travel without end in at least one direction, counted from the defect's lowest form (a form is a relaxed local minimum), at a fixed charge and spin. As for diffusion in equilibrium, the path needn't pass through that form, though a guest that starts there has to get out of it first. The guest may take a host atom's site while that atom stays beside it (within 3.3 Å for the lowest form, unless the path has a lower one, and about 4.7 Å on the way, or 0.3 Å more in the larger cell). It leaves out the energy to form the defect, and any trapping at others. That path is r²SCAN's, for travel in all three dimensions. A rough first look in r²SCAN tried the charges +3, +1 and −1. This one was taken as the lowest of those over part of the gap. It needn't be the stable one at a given Fermi level.", "in_every_method": "The structures are r²SCAN's, in fixed supercells on the host's r²SCAN lattice, and the other methods' values are at those. A method shares the doubts of those that it builds on. There is no zero-point, thermal or spin–orbit term, and the two functionals have no added dispersion term. The values are for supercells with no spin polarisation, and a state with opposite moments on two parts of the defect can be lower. A charged cell has a uniform background, and no correction, which would nearly cancel in a barrier.", "check_against_measurements": "Only the two functionals were set against measurements of anything like this defect. The search can miss a lower form or path, which no later method would mend, and a measured barrier can include trapping or be along a harder direction.", "methods": [{"method": "r²SCAN", "program": "dft", "how": "Plane-wave PAW DFT, on the host's r²SCAN lattice, with the supercell fixed and all atoms free. Forms were relaxed from many starts and joined by climbing-image elastic bands, in r²SCAN at 420 eV, in 128 sites with one mean-value k-point. The search then went on from its low forms and hops in 432 sites with the Γ point. In all it took 347 relaxations and 445 bands in r²SCAN. r²SCAN's barrier is from single points on the deciding structures, at 520 eV with one mean-value k-point. Those runs were made earlier, and aren't among the times below.", "known_error": "It missed 10 loosely measured barriers of interstitials, most in nitrides, by 0.43 eV on average (at worst 1.15 too low).", "barrier_eV": 5.45}, {"method": "HSE06", "program": "dft", "how": "r²SCAN's value, plus the change from r²SCAN to HSE06 in self-consistent single points, in 128 sites at 520 eV with one mean-value k-point.", "known_error": "With its own structures it did about as well as r²SCAN on those.", "barrier_eV": 5.78}, {"method": "RPA+ on r²SCAN's orbitals", "program": "dft", "how": "r²SCAN's value, plus the change from r²SCAN to exact exchange with random-phase correlation and a local short-range correction, evaluated once on r²SCAN's orbitals. That is for the whole cell of 128 sites at 500 eV, without the cores' correlation, at the one k-point (½, ½, 0).", "known_error": "It wasn't checked on this sort of defect, and was no nearer than r²SCAN to other guests' measured barriers. Another k-point moved its change by up to 0.24 eV in a test with a small gap, and by 0.03 or less in four others.", "barrier_eV": 5.66, "each_run_with_its_scf": ["15.5 minutes on 32 vCPUs, with 22 GiB", "17.5 minutes on 32 vCPUs, with 22 GiB"]}, {"method": "RPA+ on HSE06's orbitals", "program": "dft", "how": "HSE06's value, plus the change from HSE06 to exact exchange with random-phase correlation and a local short-range correction, evaluated once on HSE06's orbitals. That is for the whole cell of 128 sites at 500 eV, without the cores' correlation, at the one k-point (½, ½, 0).", "known_error": "It wasn't checked on this sort of defect, and was no nearer than r²SCAN to other guests' measured barriers. Other k-points moved its change by up to 0.05 eV in five hops in Si and Ge.", "barrier_eV": 5.71, "each_run_with_its_scf": ["17.1 minutes on 32 vCPUs, with 28 GiB", "15.3 minutes on 32 vCPUs, with 28 GiB"]}, {"method": "CCSD(T) embedded in RPA+", "program": "dft", "how": "The value in RPA+ on HSE06's orbitals, plus the change when coupled cluster with singles, doubles and perturbative triples replaces it for 84 electrons on and around 1 Au, 4 B and 8 N, in the same cell and at the same k-point. It keeps about 8 to 11 virtual natural orbitals for each occupied one, with an MP2 correction for more. The rest of the crystal stays in RPA+.", "known_error": "It wasn't checked on this sort of defect, and was no nearer than r²SCAN to other guests' measured barriers. A larger region or more virtual orbitals moved it by up to 0.03 eV in five simple closed-shell hops.", "barrier_eV": 5.75, "each_run_with_its_scf_and_rpa": ["87.4 minutes on 60 vCPUs, with 51 GiB", "70.4 minutes on 60 vCPUs, with 51 GiB"]}], "warnings_in_those_runs": {"correlation_precision": "With these settings, the correlated method runs partly below double precision."}, "structures": {"about": "r²SCAN's places in the smaller cell, in Å, of the atoms near the change, at the minimum and then at the saddle, where like atoms are paired by nearness. The saddle needn't lie beside the minimum, so the arrows needn't show a single hop, and an atom's periodic image may be nearer to the guest than the place that is shown. A star marks CCSD(T)'s region.", "unit_cell_ang": [[3.61, 0.0, 0.0], [0.0, 3.61, 0.0], [0.0, 0.0, 3.61]], "supercell_ang": [[0.0, 7.219, 7.219], [7.219, 0.0, 7.219], [7.219, 7.219, 0.0]], "atoms": ["Au* 0.00 0.00 0.00 → -0.16 0.10 -0.30", "B* 1.71 -0.70 1.71 → 1.12 -0.79 0.84", "B* 1.38 0.67 1.35 → 1.81 0.22 1.74", "N* 0.88 -1.47 0.89 → -0.06 -1.10 1.25", "B* -0.22 -1.95 1.68 → -0.31 -2.31 1.64", "N* 2.63 -1.09 2.64 → 2.57 -0.84 2.57", "B* 1.67 -1.94 -0.22 → 1.71 -1.81 -0.26", "N* 2.57 1.16 0.61 → 2.60 1.03 0.72", "N* 0.62 1.14 2.56 → 0.73 1.01 2.56", "N* -1.08 -0.87 2.53 → -1.20 -0.71 2.67", "N* 0.91 1.17 -1.30 → 0.98 1.19 -1.32", "N* -1.23 -1.01 -1.23 → -1.34 -1.12 -1.29", "N* -1.30 1.17 0.91 → -1.31 1.17 0.95", "B 3.49 -1.87 1.62 → 3.43 -1.76 1.63", "B 1.67 1.99 -0.29 → 1.67 1.91 -0.22", "B 1.61 -1.87 3.50 → 1.61 -1.75 3.42", "B -0.29 1.98 1.66 → -0.22 1.89 1.65", "N 0.70 -2.78 2.61 → 0.71 -2.79 2.55", "N 2.61 -2.78 0.70 → 2.54 -2.69 0.71", "N -1.12 -2.72 0.72 → -1.20 -2.88 0.68", "B 3.43 1.90 1.60 → 3.45 1.87 1.62", "B 3.42 0.01 3.42 → 3.43 0.04 3.45", "N 0.70 2.84 0.70 → 0.72 2.77 0.71", "N 0.72 -2.72 -1.12 → 0.70 -2.69 -1.10", "B -2.01 0.08 1.64 → -2.05 0.13 1.68", "B 1.60 1.90 3.43 → 1.62 1.88 3.45", "B 1.63 -3.62 1.63 → 1.63 -3.61 1.60", "N 2.52 -0.86 -1.07 → 2.57 -0.85 -1.13", "B -0.16 1.88 -2.02 → -0.14 1.88 -2.02", "B -0.19 0.07 3.40 → -0.19 0.09 3.45", "B 1.64 0.09 -2.01 → 1.67 0.08 -2.04", "B 3.40 0.07 -0.19 → 3.44 0.06 -0.19", "B -2.00 0.01 -2.00 → -2.03 -0.02 -2.01", "B -0.22 -1.78 -2.01 → -0.24 -1.80 -2.02", "B -2.02 1.88 -0.16 → -2.03 1.88 -0.13", "B -2.01 -1.78 -0.21 → -2.06 -1.83 -0.23", "B -0.19 -3.59 -0.19 → -0.19 -3.64 -0.22", "N 2.52 2.79 2.52 → 2.53 2.77 2.53", "N 4.29 0.93 2.51 → 4.33 0.94 2.53", "N 4.30 -0.86 0.73 → 4.32 -0.86 0.72", "N 0.72 -0.86 4.31 → 0.71 -0.86 4.32", "N 2.50 0.93 4.30 → 2.52 0.95 4.34", "N -1.09 0.94 -2.89 → -1.08 0.93 -2.89", "N -2.89 -0.85 0.72 → -2.89 -0.87 0.73", "N 0.71 -0.85 -2.89 → 0.71 -0.86 -2.90", "N -1.09 2.76 -1.09 → -1.08 2.76 -1.08", "N -2.90 0.94 -1.09 → -2.90 0.94 -1.08", "B -1.99 -1.76 3.43 → -2.00 -1.75 3.44", "N 0.71 -4.49 0.72 → 0.72 -4.50 0.70", "B 1.61 3.69 1.61 → 1.62 3.66 1.62", "B -2.00 -3.58 1.62 → -2.06 -3.66 1.62"]}, "run_times": ["r²SCAN single point, in the DFT code, 2 runs (129 atoms): 7 to 8 s each on 16 vCPUs (AMD EPYC).", "HSE06 single point, in the DFT code, 2 runs (129 atoms): 38 to 43 s each on 16 vCPUs (AMD EPYC).", "RPA+ single point on r²SCAN's orbitals, in the DFT code, 2 runs (129 atoms): 933 to 1,051 s each on 32 vCPUs (AMD EPYC, Intel Xeon).", "RPA+ single point on HSE06's orbitals, in the DFT code, 2 runs (129 atoms): 918 to 1,028 s each on 32 vCPUs (AMD EPYC).", "CCSD(T) within RPA+ single point on HSE06's orbitals, in the DFT code, 2 runs (129 atoms): 4,224 to 5,244 s each on 60 vCPUs (AMD EPYC, Intel Xeon)."]}